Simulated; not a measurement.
{"formula": "RuO2", "space_group": "P4_2/mnm", "property": "dilute substitutional solute", "of": {"solute": "As"}, "method": {"name": "r²SCAN supercell, relaxed in a fixed cell and corrected for its strain", "program": "dft", "known_error": "In pure non-magnetic metals, plain r²SCAN missed 22 measured heats of solution by 0.13 eV on average and up to 0.5, 32 changes of volume by 0.6 Å³ and up to 3.8, with transition metals' the worst, and 18 bindings with a vacancy by 0.07 eV and up to 0.2, and all three heats at saturation were 0.3 to 0.7 eV too high; no compound was checked; no magnet was checked in this functional."}, "notes": ["One atom of As took the place of one of Ru or O in an antiferromagnetic supercell of 72 atoms that repeats every 9.3 Å, and the atoms were relaxed in the fixed cell. Each of two unlike sites was calculated.", "No site between the atoms was calculated. Each relaxation kept its starting symmetry, so a lower form with less would have been missed. Zero-point motion and the entropy of vibrations are left out.", "The remaining notes are on the crystal's structure and ground state.", "Without a U, r²SCAN can turn an insulating oxide or halide with moments into a metal.", "r²SCAN can give a metal moments that are too large, or that the real one lacks, and can choose the wrong order."], "caution": "The crystal's structure or ground state is in some doubt; see the notes after the results.", "structure": {"cell": {"a": 4.497, "c": 3.111}, "sites": [["Ru", "2a", 0, 0, 0], ["O", "4f", 0.3045, 0.3045, 0]], "relaxed_in": "r²SCAN", "starting_structure": "a measured one from the Crystallography Open Database"}, "values": {"replaces": "Ru", "heat_of_solution_from_its_element_eV": -1.62, "chemical_potential_of_the_replaced_atom_for_that_heat_from_its_element_eV": -1.38, "heat_of_solution_at_saturation_eV": -0.11, "change_of_volume_Å3_per_solute_atom": -2.9}, "ground_state": {"method": "r²SCAN", "program": "dft", "energy_above_hull_meV_per_atom": 0, "magnetic_order": "antiferromagnetic"}, "notes_on_the_results": {"notes": ["Its heat of solution on Ru is −1.62 eV, counted from black As (space group Cmce, not its usual form), so dissolving it gives off heat. That is for the growth of the host that favours the solute most, with a chemical potential, counted from the element at 0 K, of −1.38 eV for Ru, in equilibrium with O₂ gas at 1000 K and 1 bar. It would be 3.37 eV on O, in the growth that favours each. At saturation the heat on Ru is −0.11 eV, with chemical potentials, counted from the elements at 0 K, of −1.51 eV for As and −1.38 eV for Ru, in equilibrium with solid AsO₂ from the Materials Project. With little or no cost even then, it may dissolve far beyond the dilute limit, or form a compound that isn't listed.", "Relaxing moves the nearest atoms: 6 O by 0.09 Å inwards on average. By the cell's stress and the host's bulk modulus, each atom of As would shrink the crystal by 2.9 Å³, or 28% of a mean atom's volume. The As has next to no moment.", "The remaining notes are on the crystal's structure and ground state.", "The ground state leaves out spin–orbit coupling, which is strong on Ru, and can change or remove the moments, and with them the order and any gap."]}, "run_times": {"this_property": ["Choice of a supercell: 2 s on 16 vCPUs (AMD EPYC).", "r²SCAN single point, 4 runs (spin-polarised): from 39 s (6 atoms, 2,520 k-points) to 8.2 min (72 atoms, 210 k-points) on 16 vCPUs, summing to 11 min.", "r²SCAN single point (72 atoms, 210 k-points, spin-polarised): 8.5 min on 32 vCPUs (AMD EPYC).", "r²SCAN relaxation in a fixed cell, 4 runs (72 atoms, 3×3×3 k-mesh, spin-polarised): from 79 s (4 steps) to 4.5 min (10 steps) on 16 vCPUs (AMD EPYC), summing to 11 min.", "Together these used 10 vCPU-hours.", "Its runs, timed or not, include those on the perfect crystal, but not any shared ones behind its elements' energies and its competing phases."]}}